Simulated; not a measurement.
{"molecule": "TiHF2", "what": "How difluorohydridotitanium ionises, takes up an electron and breaks into ions, in the gas", "formula": "HF2Ti", "about": "Each species is calculated as one molecule in vacuum, in its lowest form found. Molecules are chosen to fill series, and some have never been made.", "series": ["The ions of MHF2, in the gas", "The ions of TiF2X, in the gas", "The ions of TiHₙF2, in the gas", "The ions of TiH₃₋ₙFₙ, in the gas", "The ions of TiHFₙ, in the gas", "Ions by the loss of H from MHF2, in the gas", "Ions by the loss of X from TiF2X, in the gas", "Ions by the loss of H from TiH₃₋ₙFₙ, in the gas", "Ions by the loss of H from TiHFₙ, in the gas", "Ions by the loss of F from MHF2, in the gas", "Ions by the loss of F from TiF2X, in the gas", "Ions by the loss of F from TiHₙF2, in the gas", "Ions by the loss of F from TiH₃₋ₙFₙ, in the gas", "Ions by the loss of F from TiHFₙ, in the gas"], "method": {"program": "PySCF 2.15.1, with density fitting. Our own code converges most of its orbitals, by direct minimisation, moves the atoms, and does some of its sums in a faster order.", "structures": "Relaxed in ωB97X-D3(BJ) and def2-TZVP (def2-SVP on C and H past 12 atoms), with core potentials beyond Kr, and with diffuse s and p functions for an anion. Differences of its forces gave the harmonic vibrations. Hirshfeld's charges and spins rest on spherical, spin-restricted Hartree–Fock atoms in their ground configurations, with fractional fillings.", "search": "A neutral's shapes, conformers and spins were searched with the learned potential OrbMol-v2, and then with DFT. Each ion was relaxed in its likely spins, first in def2-SVP, from the neutral's structure, from forms that the potential proposed and, with up to 8 atoms, from stretched and bent ones. It's the lowest form that any start reached, even if its bonds changed. Other isomers weren't searched for, and may lie lower.", "energies": "Differences of single points on those structures, with all electrons and scalar relativity (X2C), in x2c-TZVPPall with diffuse s, p and d functions (on H, x2c-TZVPall with a diffuse s). Each electronic state is the lowest found in ωB97X-D3(BJ), and the other methods start from it. Open shells are unrestricted, and so is a singlet where that was found to lower it. The main method is ωB97M-V, whose VV10 term is added after convergence, and B2GP-PLYP is a double hybrid. Each species has the spin that is lowest in ωB97M-V, unless all three other functionals put another lower. PBE0, and r²SCAN more so, tend to spread a hole or an extra electron too widely, which makes such ions too stable. An anion counts only if it holds its electron, in ωB97M-V and at its own structure, since the energy of one that doesn't depends on the basis.", "CCSD(T)": "On BHandHLYP's determinant of the same state, in x2c-QZVPPall with diffuse s to f functions (on H, x2c-TZVPPall with diffuse s and p). The empty orbitals are cut to the natural ones with fillings over about 10⁻⁴, and MP2 adds the rest. The valence is correlated, with the outer core of groups 1 to 12 and the filled d shell of groups 13 and 14. It isn't extrapolated to a complete basis.", "shared_terms": "Every method's value includes the same spin–orbit shift, from two-component X2C with Boettger's screening, in a split-valence basis, with 30% exact and 70% non-collinear Slater exchange, whose spin part is scaled where a transition metal's spin would otherwise change. In tests that scaling itself lowered a state by up to 0.14 eV (2% of an ionisation energy), and which states had it isn't recorded. The shift can also miss much of a degenerate level's lowering, which matters most in small radicals of heavy metals. Adiabatic values and thresholds are for 0 K, with the same unscaled zero-point energies. Vertical ones have none. An affinity is positive where the anion lies below the neutral.", "neutrals_whose_search_was_refined_in_PBE0-D3(BJ)_in_dft": ["TiF2"]}, "checks_against_measurements": ["On 24 measured vertical ionisation energies of transition metals' compounds (d⁰ and d¹⁰ halides and oxides, metallocenes and two carbonyls), ωB97M-V is off by a mean of 0.22 eV (2.3%), which passes the limit of 5% that was set beforehand, as do its trends. It had no case like this one, so this counts as unchecked.", "On 23 measured adiabatic ionisation energies of transition metals' compounds (small oxides, carbonyls, Cp compounds and three monofluorides), ωB97M-V is off by a mean of 0.22 eV (2.9%), which passes the limit of 5% that was set beforehand, as do its trends. It had no case like this one, so this counts as unchecked.", "On 36 measured adiabatic electron affinities of transition metals' compounds (mostly oxides and carbonyls, with only two halides), ωB97M-V is off by a mean of 0.20 eV (9.8%), which passes the limit of 12% that was set beforehand, as do its trends. It had no case like this one, so this counts as unchecked.", "On 14 measured vertical detachment energies (two thirds of them of metal halides' closed-shell anions), ωB97M-V is off by a mean of 0.13 eV (2.7%), but that is too few to judge. It gave no value for 1 more. Its mean signed error is -2.0%, and its largest is 0.22 eV. Its differences between related molecules are 17% off, and 5 of the 5 that are clearly not zero have the right sign. The other methods' mean errors are PBE0-D3(BJ) 11.1% on 14, r²SCAN-D4 15.0% on 14, B2GP-PLYP-D3(BJ) 5.4% on 14, CCSD(T) 1.2% on 14.", "On 16 measured thresholds of dissociative ionisation (of halomethanes, three hydrides and three carbonyls), ωB97M-V is off by a mean of 0.25 eV (2.1%), which passes the limit of 3% that was set beforehand, as do its trends. It had no case like this one, so this counts as unchecked.", "Vertical affinities and the other thresholds have no check of their own."], "check_of_the_search": "120 of these molecules, of up to 25 atoms, were drawn at random and calculated again from other starts, with twice the search. Of 63 main-group ones, 59 kept their ionisation energies and adiabatic affinity within 0.05 eV (about 0.5% of an ionisation energy), and in 1 a value changed by over 0.2 eV or only one search found the ion. Of 57 with a transition metal, 54 kept their ionisation energies and adiabatic affinity within 0.05 eV (about 0.5% of an ionisation energy), and in none a value changed by over 0.2 eV or only one search found the ion.", "check_in_a_second_code": "Psi4 1.11 repeated ωB97M-V's single points for 56 small molecules drawn at random, from its own first guess and with no search for the electronic state. Of 99 adiabatic ionisation energies and affinities, 88 agree within 0.02 eV (about 0.2% of an ionisation energy, or 1% of an affinity), and 9 differ by over 0.1 eV. In 8 of those Psi4's total energies are the higher, as they would be if it stopped in a higher state. The median difference is 0.3 meV. ", "doubts": ["Some of these results are doubtful; see the notes after them."], "ionisation": {"vertical_ionisation_energy": {"eV": {"ωB97M-V": 9.46, "PBE0-D3(BJ)": 9.41, "r²SCAN-D4": 9.12, "B2GP-PLYP-D3(BJ)": 9.4, "CCSD(T)": 9.36}, "agreement": "They agree on its sign, and span 0.34 eV (4% of ωB97M-V's).", "of_which_eV": {"spin–orbit": 0.0}}, "adiabatic_ionisation_energy": {"eV": {"ωB97M-V": 9.05, "PBE0-D3(BJ)": 8.98, "r²SCAN-D4": 8.72, "B2GP-PLYP-D3(BJ)": 8.99, "CCSD(T)": 8.96}, "agreement": "They agree on its sign, and span 0.33 eV (4% of ωB97M-V's).", "of_which_eV": {"zero-point": 0.05, "spin–orbit": 0.0}}, "the_ion's_relaxation_from_the_neutral's_structure_in_ωB97M-V_eV": -0.47, "the_orbital_that_is_emptied_in_ωB97M-V": {"percent_on": {"Ti 3d": 73, "Ti 4s": 15, "beyond the free atoms' filled and partly filled shells": 6}, "rms_radius_Å": 1.2, "without_that_electron_it_is_a": "singlet"}}, "attachment": {"vertical_electron_affinity": {"eV": {"ωB97M-V": 0.85, "PBE0-D3(BJ)": 0.94, "r²SCAN-D4": 0.91, "B2GP-PLYP-D3(BJ)": 0.82, "CCSD(T)": 0.85}, "agreement": "They agree on its sign, and span 0.12 eV (14% of ωB97M-V's).", "of_which_eV": {"spin–orbit": 0.0}}, "adiabatic_electron_affinity": {"eV": {"ωB97M-V": 1.14, "PBE0-D3(BJ)": 1.15, "r²SCAN-D4": 1.06, "B2GP-PLYP-D3(BJ)": 1.06, "CCSD(T)": 1.07}, "agreement": "They agree on its sign, and span 0.09 eV (8% of ωB97M-V's).", "of_which_eV": {"zero-point": 0.05, "spin–orbit": 0.0}}, "anion's_vertical_detachment_energy": {"eV": {"ωB97M-V": 1.41, "PBE0-D3(BJ)": 1.46, "r²SCAN-D4": 1.36, "B2GP-PLYP-D3(BJ)": 1.34, "CCSD(T)": 1.44}, "agreement": "They agree on its sign, and span 0.12 eV (9% of ωB97M-V's).", "of_which_eV": {"spin–orbit": 0.0}}, "the_ion's_relaxation_from_the_neutral's_structure_in_ωB97M-V_eV": -0.23, "the_extra_electron's_orbital_in_the_relaxed_anion_in_ωB97M-V": {"percent_on": {"Ti 3d": 93, "beyond the free atoms' filled and partly filled shells": 5}, "rms_radius_Å": 1.1, "without_that_electron_it_is_a": "doublet"}}, "breaking": {"a_threshold_is": "The least energy that an electron has to bring, for two parts at rest in their lowest forms. An ion can appear later than that, since no barrier or rate of breaking is calculated, and attachment happens only at the molecule's resonances, which aren't calculated either. A negative threshold means that the step gives out energy. To break a bond into neutrals or an ion pair, an electron usually has to excite the molecule first, which can take several eV more than the energy given. Only the breaks that are listed were calculated, and another, such as one within a ligand or the loss of H2 or HX, may need less.", "breaks": [{"parts": [{"species": "TiF2", "name": "titanium difluoride", "spins": {"TiF2": "triplet", "TiF2⁺": "doublet", "TiF2⁻": "doublet"}, "in_ωB97M-V_eV": {"adiabatic ionisation energy": 7.85, "adiabatic electron affinity": 1.07}}, {"species": "H", "name": "hydrogen atom", "spins": {"H": "doublet", "H⁺": "singlet", "H⁻": "singlet"}, "in_ωB97M-V_eV": {"adiabatic ionisation energy": 13.45, "adiabatic electron affinity": 0.76}}], "thresholds": [{"bond dissociation energy at 0 K": "TiHF2 → TiF2 + H", "eV": {"ωB97M-V": 2.79, "PBE0-D3(BJ)": 2.65, "r²SCAN-D4": 2.76, "B2GP-PLYP-D3(BJ)": 2.68, "CCSD(T)": 2.86}, "agreement": "They agree on its sign, and span 0.21 eV (8% of ωB97M-V's).", "of_which_eV": {"zero-point": -0.16, "spin–orbit": 0.0}}, {"dissociative ionisation": "e⁻ + TiHF2 → TiF2⁺ + H + 2 e⁻", "eV": {"ωB97M-V": 10.64, "PBE0-D3(BJ)": 10.55, "r²SCAN-D4": 10.63, "B2GP-PLYP-D3(BJ)": 10.57, "CCSD(T)": 10.74}, "agreement": "They agree on its sign, and span 0.19 eV (2% of ωB97M-V's).", "of_which_eV": {"zero-point": -0.14, "spin–orbit": 0.0}, "dissociation_energy_of_TiHF2⁺_into_these_in_ωB97M-V_eV": 1.59}, {"dissociative ionisation": "e⁻ + TiHF2 → TiF2 + H⁺ + 2 e⁻", "eV": {"ωB97M-V": 16.24, "PBE0-D3(BJ)": 16.29, "r²SCAN-D4": 16.36, "B2GP-PLYP-D3(BJ)": 16.26, "CCSD(T)": 16.46}, "agreement": "They agree on its sign, and span 0.22 eV (1% of ωB97M-V's).", "of_which_eV": {"zero-point": -0.16, "spin–orbit": 0.0}, "dissociation_energy_of_TiHF2⁺_into_these_in_ωB97M-V_eV": 7.19}, {"dissociative attachment": "e⁻ + TiHF2 → TiF2⁻ + H", "eV": {"ωB97M-V": 1.72, "PBE0-D3(BJ)": 1.81, "r²SCAN-D4": 1.93, "B2GP-PLYP-D3(BJ)": 1.69, "CCSD(T)": 1.76}, "agreement": "They agree on its sign, and span 0.24 eV (14% of ωB97M-V's).", "of_which_eV": {"zero-point": -0.18, "spin–orbit": 0.0}, "dissociation_energy_of_TiHF2⁻_into_these_in_ωB97M-V_eV": 2.85}, {"dissociative attachment": "e⁻ + TiHF2 → TiF2 + H⁻", "eV": {"ωB97M-V": 2.03, "PBE0-D3(BJ)": 2.07, "r²SCAN-D4": 2.08, "B2GP-PLYP-D3(BJ)": 2.17, "CCSD(T)": 2.14}, "agreement": "They agree on its sign, and span 0.14 eV (7% of ωB97M-V's).", "of_which_eV": {"zero-point": -0.16, "spin–orbit": 0.0}, "dissociation_energy_of_TiHF2⁻_into_these_in_ωB97M-V_eV": 3.16}, {"ion pair": "e⁻ + TiHF2 → TiF2⁺ + H⁻ + e⁻", "eV": {"ωB97M-V": 9.87, "PBE0-D3(BJ)": 9.96, "r²SCAN-D4": 9.95, "B2GP-PLYP-D3(BJ)": 10.06, "CCSD(T)": 10.02}, "agreement": "They agree on its sign, and span 0.19 eV (2% of ωB97M-V's).", "of_which_eV": {"zero-point": -0.14, "spin–orbit": 0.0}}]}, {"parts": [{"species": "TiHF", "name": "fluorohydridotitanium", "spins": {"TiHF": "triplet", "TiHF⁺": "doublet", "TiHF⁻": "doublet"}, "in_ωB97M-V_eV": {"adiabatic ionisation energy": 7.61, "adiabatic electron affinity": 0.67}}, {"species": "F", "name": "fluorine atom", "spins": {"F": "doublet", "F⁺": "triplet", "F⁻": "singlet"}, "in_ωB97M-V_eV": {"adiabatic ionisation energy": 17.43, "adiabatic electron affinity": 3.34}}], "thresholds": [{"bond dissociation energy at 0 K": "TiHF2 → TiHF + F", "eV": {"ωB97M-V": 6.33, "PBE0-D3(BJ)": 6.24, "r²SCAN-D4": 6.46, "B2GP-PLYP-D3(BJ)": 6.38, "CCSD(T)": 6.55}, "agreement": "They agree on its sign, and span 0.31 eV (5% of ωB97M-V's).", "of_which_eV": {"zero-point": -0.09, "spin–orbit": 0.0}}, {"dissociative ionisation": "e⁻ + TiHF2 → TiHF⁺ + F + 2 e⁻", "eV": {"ωB97M-V": 13.94, "PBE0-D3(BJ)": 13.89, "r²SCAN-D4": 14.11, "B2GP-PLYP-D3(BJ)": 14.02, "CCSD(T)": 14.16}, "agreement": "They agree on its sign, and span 0.27 eV (2% of ωB97M-V's).", "of_which_eV": {"zero-point": -0.06, "spin–orbit": 0.0}, "dissociation_energy_of_TiHF2⁺_into_these_in_ωB97M-V_eV": 4.89}, {"dissociative ionisation": "e⁻ + TiHF2 → TiHF + F⁺ + 2 e⁻", "eV": {"ωB97M-V": 23.76, "PBE0-D3(BJ)": 23.67, "r²SCAN-D4": 23.99, "B2GP-PLYP-D3(BJ)": 23.75, "CCSD(T)": 23.87}, "agreement": "They agree on its sign, and span 0.32 eV (1% of ωB97M-V's).", "of_which_eV": {"zero-point": -0.09, "spin–orbit": 0.0}, "dissociation_energy_of_TiHF2⁺_into_these_in_ωB97M-V_eV": 14.71}, {"dissociative attachment": "e⁻ + TiHF2 → TiHF⁻ + F", "eV": {"ωB97M-V": 5.65, "PBE0-D3(BJ)": 5.59, "r²SCAN-D4": 5.81, "B2GP-PLYP-D3(BJ)": 5.82, "CCSD(T)": 5.79}, "agreement": "They agree on its sign, and span 0.23 eV (4% of ωB97M-V's).", "of_which_eV": {"zero-point": -0.11, "spin–orbit": 0.0}, "dissociation_energy_of_TiHF2⁻_into_these_in_ωB97M-V_eV": 6.79}, {"dissociative attachment": "e⁻ + TiHF2 → TiHF + F⁻", "eV": {"ωB97M-V": 2.99, "PBE0-D3(BJ)": 3.02, "r²SCAN-D4": 3.18, "B2GP-PLYP-D3(BJ)": 3.02, "CCSD(T)": 3.2}, "agreement": "They agree on its sign, and span 0.21 eV (7% of ωB97M-V's).", "of_which_eV": {"zero-point": -0.09, "spin–orbit": 0.0}, "dissociation_energy_of_TiHF2⁻_into_these_in_ωB97M-V_eV": 4.13}, {"ion pair": "e⁻ + TiHF2 → TiHF⁺ + F⁻ + e⁻", "eV": {"ωB97M-V": 10.6, "PBE0-D3(BJ)": 10.67, "r²SCAN-D4": 10.82, "B2GP-PLYP-D3(BJ)": 10.67, "CCSD(T)": 10.82}, "agreement": "They agree on its sign, and span 0.22 eV (2% of ωB97M-V's).", "of_which_eV": {"zero-point": -0.06, "spin–orbit": 0.0}}]}], "notes": ["In ωB97M-V the lowest dissociative ionisation here is e⁻ + TiHF2 → TiF2⁺ + H + 2 e⁻, at 10.64 eV. It's the lowest in the other methods too.", "In ωB97M-V the lowest dissociative attachment here is e⁻ + TiHF2 → TiF2⁻ + H, at 1.72 eV. It's the lowest in the other methods too."]}, "structures": [{"species": "TiHF2", "spin": "doublet", "⟨S²⟩_in_ωB97M-V": 0.75, "starts_relaxed": {"by the learned potential": 16, "by DFT": 5}, "in_ωB97X-D3(BJ)": {"parts": [{"part": "Ti", "count": 1, "Hirshfeld_charge_e": 0.69, "Hirshfeld_spin": 1.0}, {"part": "H", "count": 1, "distances_Å": {"Ti–H": 1.726}, "Hirshfeld_charge_e": -0.17, "Hirshfeld_spin": -0.01}, {"part": "F", "count": 2, "distances_Å": {"Ti–F": 1.776}, "Hirshfeld_charge_e": -0.26, "Hirshfeld_spin": 0.0}], "angles_degrees": {"F–Ti–F": [127], "F–Ti–H": [115]}, "zero_point_energy_eV": 0.253, "harmonic_wavenumbers_cm⁻¹": "158 190 528 696 780 1729", "atoms_Å": "Ti 0.000 0.000 0.000; H 0.408 0.875 -1.430; F 1.371 -0.365 1.069; F -1.566 -0.835 -0.062"}}, {"species": "TiHF2⁺", "spin": "singlet", "spins_relaxed": ["singlet", "triplet"], "starts_relaxed": {"by the learned potential": 24, "by DFT": 9}, "in_ωB97X-D3(BJ)": {"parts": [{"part": "Ti", "count": 1, "Hirshfeld_charge_e": 1.22}, {"part": "H", "count": 1, "distances_Å": {"Ti–H": 1.629}, "Hirshfeld_charge_e": -0.01}, {"part": "F", "count": 2, "distances_Å": {"Ti–F": 1.688}, "Hirshfeld_charge_e": -0.1}], "angles_degrees": {"F–Ti–F": [113], "F–Ti–H": [103]}, "zero_point_energy_eV": 0.303, "harmonic_wavenumbers_cm⁻¹": "203 377 567 864 908 1963", "atoms_Å": "Ti 0.000 0.000 0.000; H 0.491 0.417 -1.496; F 1.377 -0.704 0.676; F -1.236 -1.113 -0.289"}}, {"species": "TiHF2⁻", "spin": "triplet", "⟨S²⟩_in_ωB97M-V": 2.0, "spins_relaxed": ["singlet", "triplet"], "electronic_energies_of_other_low_spins_over_this_one_eV": {"singlet": {"ωB97M-V": 0.17, "PBE0-D3(BJ)": 0.2, "r²SCAN-D4": 0.08, "B2GP-PLYP-D3(BJ)": 0.21, "note": "This is a mixture of spins (⟨S²⟩ is 0.68 in ωB97M-V), so the pure singlet's gap may differ much."}}, "starts_relaxed": {"by the learned potential": 40, "by DFT": 16}, "in_ωB97X-D3(BJ)": {"parts": [{"part": "Ti", "count": 1, "Hirshfeld_charge_e": 0.04, "Hirshfeld_spin": 1.94}, {"part": "H", "count": 1, "distances_Å": {"Ti–H": 1.833}, "Hirshfeld_charge_e": -0.28, "Hirshfeld_spin": 0.03}, {"part": "F", "count": 2, "distances_Å": {"Ti–F": 1.878}, "Hirshfeld_charge_e": -0.38, "Hirshfeld_spin": 0.01}], "angles_degrees": {"F–Ti–F": [132], "F–Ti–H": [114]}, "zero_point_energy_eV": 0.202, "harmonic_wavenumbers_cm⁻¹": "155 182 402 526 604 1390", "atoms_Å": "Ti 0.000 0.000 0.000; H 0.322 1.167 -1.376; F 1.476 -0.264 1.132; F -1.740 -0.709 0.021"}}], "notes_on_the_results": {"doubts": ["The quartet of TiHF⁻ lies too close to its doublet to be sure of its spin.", "In ωB97M-V, TiHF⁻ is a mixture of spins (⟨S²⟩ is 1.05, against 0.75 for a pure doublet), and no energy is corrected for that."]}, "run_times": ["search over shapes, conformers and spins, with the learned potential OrbMol-v2, 2 runs (3 to 4 atoms): 10 to 16 s each on 4 vCPUs (AMD EPYC).", "ωB97X-D3(BJ) relaxations of a neutral species, with its vibrations, and its single points in four functionals and with spin–orbit coupling, and its ions at that structure, its Hartree–Fock orbitals and its dipole in small fields, in PySCF, 5 runs (1 to 4 atoms): 6 to 418 s each on 4 vCPUs (AMD EPYC).", "CCSD(T) in a quadruple-zeta basis, in PySCF, 9 runs (3 to 4 atoms): 30 to 332 s each on 8 vCPUs (AMD EPYC, Intel Xeon).", "search over the ions' shapes, conformers and spins, with the learned potential OrbMol-v2, 3 runs (3 to 4 atoms): 17 to 22 s each on 4 vCPUs (AMD EPYC).", "ωB97X-D3(BJ) relaxations of a cation, with its vibrations, and its single points in four functionals and with spin–orbit coupling, in PySCF, 5 runs (1 to 4 atoms): 4 to 125 s each on 4 vCPUs (AMD EPYC).", "ωB97X-D3(BJ) relaxations of an anion, with its vibrations, and its single points in four functionals and with spin–orbit coupling, in PySCF, 5 runs (1 to 4 atoms): 4 to 388 s each on 4 vCPUs (AMD EPYC).", "CCSD(T) in a quadruple-zeta basis, in PySCF, 9 runs (1 to 3 atoms): 4 to 129 s each on 4 vCPUs (AMD EPYC)."]}